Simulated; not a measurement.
{"subject": "A step of wet etching: the Ti–N bond of Ti(OH)₃–NH₂, attacked in water by F⁻, with 3 further water molecules", "context": "The cluster is a free molecule that stands for one site of the oxidised surface of a nitride of Ti, with no lattice to hold it. A metal starts with at most four neighbours here, fewer than it has in many solids, and so may react far more easily than its film. Its levels include its uptake of water, which is taken to be fast, so they aren't like for like with a nonmetal's. It can take up only the case's own few waters, which it shares with any second metal, so it may still have too few. The etchant is met in ammonium fluoride and buffered HF. Clusters and etchants are crossed systematically, so this needn't be a workable etch, and one step's rate isn't a film's etch rate.", "cluster_smiles": "[OH][Ti:1]([OH])([OH])[NH2:2]", "etchant_smiles": "[F-:3]", "numbered_atoms": "1 is the centre, 2 leaves it, and 3 or an atom like it attacks. Protons on N, O, S and halogens are free to move, so the names are of the starting forms.", "total_charge": -1, "method": {"search": "A learned potential (OrbMol-v2), with a correction for the solvent that we fitted to DFT, searched at random for the complexes, intermediates and saddles, with protons passing directly or by way of the other molecules. It kept only paths on which the named etchant breaks the named bond, though a water may bind the centre too, and which leave the cluster's other bonds whole. So an attack by another of the molecules, on another bond or on a capping group may be faster. Most of that search ran on a quicker network that we taught to copy the potential, which then refined the lowest. A second search tried more of the waters on each metal, and other ways of sharing them and their protons, at the minima and saddles of the likelier paths, and a third did so again at those that then seemed to decide the barrier. DFT converged those that seemed clearly lower, and ωB97M-V chose among them. B3LYP-D4 binds each of a metal's ligands about 10 kJ/mol more weakly than ωB97M-V. That, and its liking for H₃O⁺, were then allowed for in choosing those forms, the paths and the side wells. All structures are closed shells, so no path by way of radicals, or of the solid's own electrons and holes, was searched.", "structures_and_vibrations": "B3LYP-D4 in PySCF, in a C-PCM continuum of water with SMD's radii (but at least 2 Å for metals), then converged the lowest candidates, followed each saddle downhill to both its ends by relaxations in short steps, and gave the vibrations, by differences of its forces. Its basis is def2-SVP on H to F, and def2-TZVP on heavier atoms without the main groups' f functions, with diffuse functions on N, chalcogens and halogens. Every structure, vibration and energy here is from DFT or beyond. ", "energies": "Final energies are single points by PySCF, in the def2-TZVPD basis with density fitting, in SMD's continuum of water at 25 °C, with SMD18's radii for Br and I and at least 2 Å for each metal. Elements past Kr have def2's scalar-relativistic core potentials, and there is no other relativity, no spin–orbit coupling and no counterpoise correction. The second continuum is C-PCM, with 1.2 times the van der Waals radii (1.32 Å for H, and at least 2.4 Å for metals) and no surface tensions. The values in a vacuum are on the same structures. There most ions with two or more negative charges don't bind their last electrons, which only the basis holds in. CCSD(T) is a composite estimate of its basis limit in a vacuum, with ωB97M-V's solvation energy added: Hartree–Fock in quadruple zeta, MP2's correlation extrapolated from triple and quadruple zeta (both by PySCF), and Psi4's DLPNO-CCSD(T) less its local MP2 in triple zeta, with its normal cut-offs, but for a tight one on pairs and looser ones on triples. The bases are jun-cc-pV(n+d)Z for H, B to F and Al to Cl, cc-pwCVnZ for the d block, and aug-cc-pwCVnZ less its highest diffuse shell for the heavier p block, with core potentials from Cu on. The d block's outer cores and the heavier p block's d shells are correlated, and other cores are frozen. On 14 small reactions of ours, the local approximation was 0.014 eV (0.6% of their mean size) from canonical CCSD(T) on average, and at most 0.04 eV (3%), and bound every complex a little too weakly.", "charges_and_bond_orders": "Charges, Wiberg's bond orders (both in intrinsic atomic orbitals) and frontier levels are ωB97M-V's in SMD. Atoms are numbered by their lines in that point's own structure, and angles are in degrees.", "free_energies": "A free energy adds to each method's energy the zero-point and thermal terms of a rigid rotor and harmonic oscillator, with Grimme's free-rotor entropy for soft modes, at 1 mol/L. Each state is the lowest arrangement that was found for it, with no symmetry number or entropy of conformers, so values are for one bond. Changes of conformer and of hydrogen bonds, the moves of protons away from an intermediate's centre or within the reactants' and products' complexes, and a metal's uptake of water are all taken to be fast.", "barriers_and_rates": "The barrier is the largest rise in free energy along the path, from the separate reactants, their complex, or any intermediate that is reached before that rise's top. B3LYP-D4, with estimated thermal terms, judges which minima off the path are so reached. But where such a minimum seemed deep enough to raise the barrier, and its way in lay within about 30 kJ/mol of that top, ωB97M-V at 25 °C settles it for all methods. Every method's barrier is along the path that is lowest by ωB97M-V, which needn't be its own lowest. Rates are Eyring's, with no tunnelling or recrossing. The continuum is that of pure water at 25 °C at every temperature, which is a rough stand-in for a hot or concentrated bath, and its own entropy is counted in the energy. Bringing molecules together costs a gas's entropy here, so a barrier from the separate reactants probably grows too fast with temperature, by roughly 15 kJ/mol in 100 K, and these rates give no reliable activation energy."}, "known_errors": "These calculations missed their check against measurements, in every method. On 31 measured rates of molecules in water, ωB97M-V's barriers are 13 kJ/mol (17%) off on average, which is over a hundredfold in rate. It orders 49 of 53 clearly different pairs of molecules' rates rightly, but its differences are about as far off as the measured ones are large. Against 19 etch rates of Si, Ge and their compounds, each taken as one site's barrier, it's 27 kJ/mol (30%) off, and orders only 16 of 21 clear pairs rightly, so it doesn't predict selectivities. Its 22 activation energies are 30 kJ/mol (51%) too low on average. No molecule tested an oxidation, fluoride's attack on Si, or any bond of Si or Ge but Si–O, and nothing tested HfO₂, ZrO₂, a low-k film or any III–V compound but AlN. For metals, ωB97M-V's barriers are 15 kJ/mol (29%) too low on average for eight exchanges on dissolved Al and Ga. Against nine etch rates of metals' oxides they are 44 (54%) too low, and order only 8 of 14 clear pairs rightly. In our own tests, three new searches in place of the one, with an earlier and less thorough way of following them up, moved 102 barriers by 4 kJ/mol (6%) on average, 13 of them by over 10, and by at most 26. Converging and vibrating the structures again in a triple-zeta basis on every atom moved 21 smaller cases' barriers by 1.2 kJ/mol (1.4%) on average, and by at most 4. The forces leave out the grid's response. Adding it, on a finer grid, moved 34 structures' free energies by 0.3 kJ/mol on average (0.4% of a typical barrier), and by at most 3.", "separate_reactants": {"about": "The zero of every level is the cluster alone at 1 mol/L, and the etchant together with its waters at 1 mol/L, each in the continuum. The cluster's form has NH₃(Ti) and O(Ti) in place of the named form's NH₂(Ti) and OH(Ti), since none was found that is clearly lower by ωB97M-V. Its metal has taken up no more water there, so the other levels include any that it then binds.", "cluster": {"centre": "Ti2", "centre's_charge": 1.43, "centre's_neighbours": [{"atoms": "Ti2–N1", "group": "NH₃, which leaves", "length_ang": 2.144, "bond_order": 0.42, "charge": -0.8, "hydrogen_bonds_accepted": 0}, {"atoms": "Ti2–O3", "group": "OH", "length_ang": 1.855, "bond_order": 0.87, "charge": -0.86, "hydrogen_bonds_accepted": 0, "angle_from_the_leaving_atom": 107}, {"atoms": "Ti2–O4", "group": "O", "length_ang": 1.659, "bond_order": 1.81, "charge": -0.78, "hydrogen_bonds_accepted": 0, "angle_from_the_leaving_atom": 105}, {"atoms": "Ti2–O5", "group": "OH", "length_ang": 1.855, "bond_order": 0.87, "charge": -0.86, "hydrogen_bonds_accepted": 0, "angle_from_the_leaving_atom": 107}], "highest_filled_eV": -11.092, "lowest_empty_eV": 0.663}, "etchant_with_its_waters": {"molecules": "F⁻ + 3 H₂O", "highest_filled_eV": -11.043, "imaginary_modes_counted_as_real_per_cm": ["44i"]}}, "mechanism": "binding first: the metal takes a new group, beside its waters or in place of one, and the bond breaks afterwards", "lowest_path_found": [{"point": "the reactants' complex", "molecules": "TiH₇NO₄ + F⁻ + 2 H₂O", "free_energy_at_25_C_kJ_per_mol": {"ωB97M-V": 5.1, "PBE0-D3(BJ)": 6.0, "r²SCAN-D4": -1.4, "LC-ωPBE-D3(BJ)": 10.1, "CCSD(T)": 5.1, "ωB97M-V in C-PCM": -2.3}, "energy_without_thermal_terms_by_ωB97M-V_kJ_per_mol": -68.5, "centre": "Ti2", "centre's_charge": 1.4, "centre's_neighbours": [{"atoms": "Ti2–N5", "group": "NH₃, which leaves", "length_ang": 2.213, "bond_order": 0.36, "charge": -0.78, "hydrogen_bonds_accepted": 0}, {"atoms": "Ti2–O1", "group": "OH", "length_ang": 1.909, "bond_order": 0.72, "charge": -0.86, "hydrogen_bonds_accepted": 1, "angle_from_the_leaving_atom": 87}, {"atoms": "Ti2–O3", "group": "OH", "length_ang": 1.909, "bond_order": 0.72, "charge": -0.86, "hydrogen_bonds_accepted": 1, "angle_from_the_leaving_atom": 86}, {"atoms": "Ti2–O4", "group": "O", "length_ang": 1.66, "bond_order": 1.84, "charge": -0.76, "hydrogen_bonds_accepted": 0, "angle_from_the_leaving_atom": 95}, {"atoms": "Ti2–O7", "group": "OH₂", "length_ang": 2.143, "bond_order": 0.34, "charge": -0.74, "hydrogen_bonds_accepted": 0, "angle_from_the_leaving_atom": 169}]}, {"point": "saddle 1", "what": "Between the two ends of its descents, Ti2–F6 forms.", "unstable_mode_per_cm": "57i", "that_mode_mostly_changes": ["Ti2–F6"], "free_energy_at_25_C_kJ_per_mol": {"ωB97M-V": 15.7, "PBE0-D3(BJ)": 25.5, "r²SCAN-D4": 11.2, "LC-ωPBE-D3(BJ)": 25.0, "CCSD(T)": 15.6, "ωB97M-V in C-PCM": 7.4}, "energy_without_thermal_terms_by_ωB97M-V_kJ_per_mol": -62.2, "centre": "Ti2", "centre's_charge": 1.37, "centre's_neighbours": [{"atoms": "Ti2–N5", "group": "NH₃, which leaves", "length_ang": 2.239, "bond_order": 0.33, "charge": -0.8, "hydrogen_bonds_accepted": 0}, {"atoms": "Ti2–O1", "group": "OH", "length_ang": 1.908, "bond_order": 0.75, "charge": -0.86, "hydrogen_bonds_accepted": 1, "angle_from_the_leaving_atom": 88}, {"atoms": "Ti2–O3", "group": "OH", "length_ang": 1.926, "bond_order": 0.71, "charge": -0.87, "hydrogen_bonds_accepted": 1, "angle_from_the_leaving_atom": 155}, {"atoms": "Ti2–O4", "group": "O", "length_ang": 1.657, "bond_order": 1.88, "charge": -0.74, "hydrogen_bonds_accepted": 0, "angle_from_the_leaving_atom": 96}, {"atoms": "Ti2–F6", "group": "F", "length_ang": 2.6, "bond_order": 0.1, "charge": -0.7, "hydrogen_bonds_accepted": 3, "angle_from_the_leaving_atom": 73}, {"atoms": "Ti2–O7", "group": "OH₂", "length_ang": 2.248, "bond_order": 0.25, "charge": -0.75, "hydrogen_bonds_accepted": 0, "angle_from_the_leaving_atom": 76}]}, {"point": "intermediate 1", "what": "an intermediate with the bond whole, and a new group other than water on the metal", "molecules": "TiH₅NO₃F⁻ + 3 H₂O", "free_energy_at_25_C_kJ_per_mol": {"ωB97M-V": -24.6, "PBE0-D3(BJ)": -20.2, "r²SCAN-D4": -29.3, "LC-ωPBE-D3(BJ)": -16.4, "CCSD(T)": -26.1, "ωB97M-V in C-PCM": -30.9}, "energy_without_thermal_terms_by_ωB97M-V_kJ_per_mol": -102.0, "centre": "Ti2", "centre's_charge": 1.42, "centre's_neighbours": [{"atoms": "Ti2–N5", "group": "NH₃, which leaves", "length_ang": 2.232, "bond_order": 0.34, "charge": -0.79, "hydrogen_bonds_accepted": 0}, {"atoms": "Ti2–O1", "group": "OH", "length_ang": 1.963, "bond_order": 0.58, "charge": -0.91, "hydrogen_bonds_accepted": 1, "angle_from_the_leaving_atom": 80}, {"atoms": "Ti2–O3", "group": "OH", "length_ang": 1.924, "bond_order": 0.68, "charge": -0.88, "hydrogen_bonds_accepted": 1, "angle_from_the_leaving_atom": 85}, {"atoms": "Ti2–O4", "group": "O", "length_ang": 1.67, "bond_order": 1.78, "charge": -0.79, "hydrogen_bonds_accepted": 0, "angle_from_the_leaving_atom": 95}, {"atoms": "Ti2–F6", "group": "F", "length_ang": 1.92, "bond_order": 0.54, "charge": -0.61, "hydrogen_bonds_accepted": 1, "angle_from_the_leaving_atom": 161}]}, {"point": "saddle 2", "what": "Between the two ends of its descents, Ti2–N5 breaks.", "unstable_mode_per_cm": "134i", "that_mode_mostly_changes": ["Ti2–N5"], "free_energy_at_25_C_kJ_per_mol": {"ωB97M-V": -1.3, "PBE0-D3(BJ)": -0.5, "r²SCAN-D4": -9.5, "LC-ωPBE-D3(BJ)": 7.7, "CCSD(T)": 7.2, "ωB97M-V in C-PCM": -17.6}, "energy_without_thermal_terms_by_ωB97M-V_kJ_per_mol": -70.3, "centre": "Ti2", "centre's_charge": 1.45, "centre's_neighbours": [{"atoms": "Ti2–N5", "group": "NH₃, which leaves", "length_ang": 3.026, "bond_order": 0.06, "charge": -0.86, "hydrogen_bonds_accepted": 1}, {"atoms": "Ti2–O1", "group": "OH", "length_ang": 1.888, "bond_order": 0.76, "charge": -0.86, "hydrogen_bonds_accepted": 1, "angle_from_the_leaving_atom": 68}, {"atoms": "Ti2–O3", "group": "OH", "length_ang": 1.887, "bond_order": 0.75, "charge": -0.86, "hydrogen_bonds_accepted": 1, "angle_from_the_leaving_atom": 75}, {"atoms": "Ti2–O4", "group": "O", "length_ang": 1.679, "bond_order": 1.69, "charge": -0.78, "hydrogen_bonds_accepted": 1, "angle_from_the_leaving_atom": 172}, {"atoms": "Ti2–F6", "group": "F", "length_ang": 1.855, "bond_order": 0.66, "charge": -0.59, "hydrogen_bonds_accepted": 0, "angle_from_the_leaving_atom": 78}]}, {"point": "the products' complex", "molecules": "TiH₂O₃F⁻ + NH₃ + 3 H₂O", "free_energy_at_25_C_kJ_per_mol": {"ωB97M-V": -10.9, "PBE0-D3(BJ)": -14.9, "r²SCAN-D4": -20.2, "LC-ωPBE-D3(BJ)": -4.5, "CCSD(T)": -9.3, "ωB97M-V in C-PCM": -24.2}, "energy_without_thermal_terms_by_ωB97M-V_kJ_per_mol": -76.5, "centre": "Ti2", "centre's_charge": 1.43, "centre's_neighbours": [{"atoms": "Ti2–N5", "group": "NH₃, which leaves", "length_ang": 4.039, "bond_order": 0, "charge": -0.83, "hydrogen_bonds_accepted": 1}, {"atoms": "Ti2–O1", "group": "OH", "length_ang": 1.849, "bond_order": 0.86, "charge": -0.86, "hydrogen_bonds_accepted": 1}, {"atoms": "Ti2–O3", "group": "OH", "length_ang": 1.891, "bond_order": 0.74, "charge": -0.85, "hydrogen_bonds_accepted": 1}, {"atoms": "Ti2–O4", "group": "O", "length_ang": 1.67, "bond_order": 1.76, "charge": -0.82, "hydrogen_bonds_accepted": 0}, {"atoms": "Ti2–F6", "group": "F", "length_ang": 1.878, "bond_order": 0.59, "charge": -0.59, "hydrogen_bonds_accepted": 1}]}], "barrier": {"at_25_C_kJ_per_mol": {"ωB97M-V": 23.4, "PBE0-D3(BJ)": 25.5, "r²SCAN-D4": 19.8, "LC-ωPBE-D3(BJ)": 25.0, "CCSD(T)": 33.2, "ωB97M-V in C-PCM": 13.3}, "range_over_the_methods_kJ_per_mol": 19.9, "that_range_as_percent_of_ωB97M-V's_barrier": 85, "by_ωB97M-V_it_runs": "from intermediate 1 to saddle 2", "its_parts_by_ωB97M-V_kJ_per_mol": {"energy_in_a_vacuum": -27.6, "the_continuum": 59.4, "zero_point_energy": -5.5, "thermal_enthalpy": 0.9, "minus_T_times_entropy": -3.7}, "the_same_rise_by_the_structures'_B3LYP-D4_kJ_per_mol": 22.4}, "rates": [{"celsius": 25, "barrier_by_ωB97M-V_kJ_per_mol": 23.4, "log10_of_the_rate_per_second_with_1_mol_per_L_of_etchant": {"ωB97M-V": 8.7, "PBE0-D3(BJ)": 8.3, "r²SCAN-D4": 9.3, "LC-ωPBE-D3(BJ)": 8.4, "CCSD(T)": 7.0, "ωB97M-V in C-PCM": 10.5}}, {"celsius": 80, "barrier_by_ωB97M-V_kJ_per_mol": 27.4, "log10_of_the_rate_per_second_with_1_mol_per_L_of_etchant": {"ωB97M-V": 8.8, "PBE0-D3(BJ)": 7.4, "r²SCAN-D4": 9.5, "LC-ωPBE-D3(BJ)": 7.4, "CCSD(T)": 8.0, "ωB97M-V in C-PCM": 10.0}}], "net_reaction": {"about": "That bond's reaction with the neutral reagent, between separate molecules in the continuum with no explicit water, each at 1 mol/L but for water, which is pure. The form of [NH2][Ti]([OH])([OH])[OH] that is used has NH₃(Ti) and O(Ti) in place of the named form's NH₂(Ti) and OH(Ti), since none was found that is clearly lower by ωB97M-V. Against eight measured equilibria, ωB97M-V's net reactions are 28 kJ/mol (109%) too favourable for the four in which HF replaces a borate's OH, and 6 (47%) off on average for the rest. Against the NBS tables (Wagman et al., J. Phys. Chem. Ref. Data 11, Suppl. 2, 1982), ωB97M-V in SMD hydrates a lone HF 14 kJ/mol (43%) too weakly, and a water 4 kJ/mol (16%) too strongly, which by itself makes the side with HF too high.", "smiles": "F + [NH2][Ti]([OH])([OH])[OH] >> N + [OH][Ti]([OH])([OH])[F]", "free_energy_at_25_C_kJ_per_mol": {"ωB97M-V": -63.4, "PBE0-D3(BJ)": -61.6, "r²SCAN-D4": -68.9, "LC-ωPBE-D3(BJ)": -60.3, "CCSD(T)": -25.2, "ωB97M-V in C-PCM": -71.4}, "energy_without_thermal_terms_by_ωB97M-V_kJ_per_mol": -48.6}, "starts_in_the_search": 10755, "series": ["M(OH)₃–NH₂, in which what changes is the element M", "Ti(OH)₃–NH₂ with each etchant"], "structures_ang": {"the separate cluster": ["N -1.482 -0.209 -0.173", "Ti 0.595 0.201 0.164", "O 1.328 -1.331 0.908", "O 0.614 1.493 1.204", "O 1.339 0.599 -1.489", "H -1.970 0.594 -0.584", "H -1.625 -1.001 -0.810", "H 1.581 -1.404 1.841", "H -1.974 -0.436 0.698", "H 1.593 1.494 -1.760"], "the reactants' complex": ["O -0.904 1.534 0.479", "Ti -1.155 -0.284 -0.045", "O 0.030 -1.762 0.190", "O -2.621 -0.660 -0.728", "N -1.812 -0.656 2.035", "F 2.208 0.878 -1.814", "O -0.180 0.212 -1.889", "O 2.709 -1.279 -0.334", "O 1.686 2.479 0.245", "H -1.583 2.195 0.274", "H -0.268 -2.663 -0.004", "H 2.607 -0.473 -0.897", "H -1.052 -0.483 2.699", "H -2.117 -1.621 2.181", "H -0.260 -0.470 -2.573", "H 0.812 0.490 -1.873", "H 0.750 2.202 0.384", "H 1.777 -1.514 -0.114", "H 1.962 1.927 -0.527", "H -2.589 -0.051 2.312"], "saddle 1": ["O 0.590 -0.676 1.837", "Ti -0.613 -0.842 0.366", "O 0.457 -1.954 -0.788", "O -1.837 -1.833 0.882", "N -1.556 1.076 1.031", "F 0.612 1.097 -0.860", "O -1.536 -0.013 -1.508", "O 2.250 -0.469 -2.225", "O 1.935 1.696 1.351", "H 0.300 -0.971 2.712", "H 0.154 -2.860 -0.944", "H 1.765 0.279 -1.802", "H -0.973 1.861 0.734", "H -1.636 1.124 2.050", "H -1.487 -0.642 -2.245", "H -0.762 0.603 -1.620", "H 1.571 0.880 1.762", "H 1.740 -1.218 -1.838", "H 1.518 1.632 0.458", "H -2.492 1.230 0.648"], "intermediate 1": ["O 1.088 -0.423 1.464", "Ti -0.217 -1.458 0.425", "O -1.370 -0.934 -1.025", "O -0.055 -3.114 0.573", "N 1.417 -1.244 -1.081", "F -1.554 -1.004 1.726", "O 1.408 1.951 0.259", "O -1.046 1.802 -1.063", "O -2.371 1.609 1.434", "H 0.834 -0.283 2.388", "H -1.367 -1.433 -1.854", "H 1.338 1.075 0.735", "H 2.320 -1.555 -0.716", "H 1.531 -0.267 -1.361", "H 2.203 1.877 -0.290", "H -1.171 0.827 -1.169", "H 1.238 -1.778 -1.935", "H -0.143 1.889 -0.680", "H -1.959 1.785 0.559", "H -2.123 0.678 1.612"], "saddle 2": ["O 1.135 -0.195 1.061", "Ti -0.254 -1.353 0.516", "O -0.929 -0.925 -1.193", "O -1.491 -1.075 1.616", "N 2.139 -1.503 -1.330", "F 0.209 -3.146 0.629", "O 0.121 2.370 0.882", "O -0.055 1.677 -1.863", "O -2.420 1.487 1.693", "H 1.812 -0.361 0.372", "H -1.884 -0.784 -1.280", "H 0.570 1.499 1.003", "H 1.617 -2.253 -1.789", "H 3.069 -1.880 -1.136", "H -0.797 2.188 1.187", "H -0.330 0.747 -1.708", "H 2.263 -0.772 -2.035", "H 0.010 2.040 -0.952", "H -2.654 1.703 2.608", "H -2.131 0.538 1.717"], "the products' complex": ["O 0.776 -0.455 0.143", "Ti -0.780 -1.273 -0.433", "O -1.646 -0.141 -1.676", "O -0.432 -2.756 -1.118", "N 3.211 -1.670 0.044", "F -1.908 -1.506 1.050", "O 0.041 2.042 1.022", "O -1.916 0.829 2.619", "O -1.624 2.518 -1.178", "H 1.688 -0.892 0.108", "H -1.928 -0.446 -2.551", "H 0.425 1.178 0.732", "H 3.363 -2.136 -0.855", "H 3.297 -2.392 0.763", "H -0.511 2.315 0.254", "H -1.991 -0.021 2.145", "H 3.998 -1.030 0.177", "H -1.230 1.316 2.105", "H -1.179 2.962 -1.915", "H -1.653 1.558 -1.435"]}, "run_times": ["search by a learned potential (OrbMol-v2) plus a model of solvation, 7 runs (10 to 20 atoms): 38 to 1,435 s each on 16 vCPUs (AMD EPYC, Intel Xeon).", "convergence of saddles, with the descents to their ends, by B3LYP-D4 in C-PCM water, in PySCF, 2 runs (20 atoms): 326 to 433 s each on 8 vCPUs (Intel Xeon).", "relaxation of the lowest candidates by B3LYP-D4 in C-PCM water, in PySCF, 3 runs (20 atoms): 230 to 437 s each on 8 vCPUs (AMD EPYC).", "vibrations by B3LYP-D4 in C-PCM water, in PySCF, 5 runs (20 atoms): 312 to 582 s each on 16 vCPUs (AMD EPYC, Intel Xeon).", "def2-TZVPD single points in PySCF, in four functionals in SMD water, and in ωB97M-V also in C-PCM and a vacuum, 10 runs (2 to 20 atoms): 11 to 709 s each on 4 vCPUs (AMD EPYC, Intel Xeon).", "search by a learned potential (OrbMol-v2) plus a model of solvation, 4 runs (2 to 10 atoms): 11 to 238 s each on 4 vCPUs (AMD EPYC).", "relaxation of the lowest candidates by B3LYP-D4 in C-PCM water, in PySCF, 5 runs (2 to 10 atoms): 12 to 149 s each on 4 vCPUs (AMD EPYC, Intel Xeon).", "vibrations by B3LYP-D4 in C-PCM water, in PySCF, 5 runs (2 to 10 atoms): 7 to 167 s each on 4 vCPUs (AMD EPYC, Intel Xeon)."]}